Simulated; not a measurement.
{"formula": "La2Mg3Ru2", "space_group": "C2/m", "property": "orbital make-up of the electronic states", "method": {"name": "r²SCAN, with Löwdin's projections of the states", "program": "our DFT code", "known_error": "In our tests on 61 crystals, our DFT code and VASP agreed within 0.05 eV on a centre and 1 point on a share nine times in ten, but another choice of orbitals often changes a share by 10 to 60% of itself, and typically moves a centre by 0.1 eV, or by 0.3 for an early metal's d and 0.7 for a metal's p."}, "notes": ["Our DFT code projects the states on free atoms' orbitals, made orthogonal by Löwdin's method, and our own script averages over energy, so counts and shares are approximate.", "A shell's centre is the mean energy of the middle 80% of its filled states, over all its element's atoms, and its marks are the means around their 10% and 90% points. Its count includes its share of the bonds, so a formally empty shell has one too.", "Energies are from the Fermi level, and states are counted down to −12 eV, or −17 for La 5d. A shell may have gaps between its marks, so its centre is a mean and needn't be a level. Weight in a distant band can pull a mark far out, and the centre too.", "Densities of states are of both spins, and are converged to about 5%, except beside narrow peaks and in dips. Those at the Fermi level are averaged over about 0.1 eV, so beside a steep edge they take in its tail.", "The rest of the states lies in shells that aren't named, such as most elements' outer s, or in no orbital, as between the atoms. Most metals' empty p shells aren't projected on, so their neighbours' counts and shares take in part of that weight.", "The d shell of La is wide enough to take in part of the neighbours' states, so its weight in the filled states and at the Fermi level can be too high.", "The f shell of La is empty in the free atom, so its count is mixed in from other states, and its weight in the filled states and at the Fermi level depends much on the projection."], "caution": "The crystal's structure or ground state is in some doubt; see the notes after the results.", "values": {"filled_shells": {"La 5d": {"electrons_per_atom": 2.4, "centre_eV": -1.9, "lower_mark_eV": -3.5, "upper_mark_eV": -0.4}, "La 4f": {"electrons_per_atom": 0.2, "centre_eV": -1.41, "lower_mark_eV": -2.9, "upper_mark_eV": -0.3}, "Ru 4d": {"electrons_per_atom": 7.6, "centre_eV": -1.93, "lower_mark_eV": -3.1, "upper_mark_eV": -0.6}}, "states_at_the_fermi_level_per_eV_per_atom": 0.49, "mean_states_per_eV_per_atom_in_ranges_from_the_fermi_level": {"−1.5 to 0 eV": 0.89, "−0.3 to 0 eV": 0.71, "0 to 0.3 eV": 0.48, "0 to 1.5 eV": 0.76}, "shares_at_the_fermi_level_percent": {"Ru 4d": 36, "La 5d": 32, "La 4f": 3, "the rest": 30}, "states_at_the_fermi_level_per_eV_per_atom_of_its_element": {"La 5d": 0.54, "La 4f": 0.05, "Ru 4d": 0.62}}, "structure": {"cell": {"a": 10.429, "b": 4.538, "c": 7.069, "beta": 99.53}, "sites": [["La", "4i", 0.3682, 0, 0.6399], ["Mg", "2a", 0, 0, 0], ["Mg", "4i", 0.3234, 0, 0.1365], ["Ru", "4i", 0.0774, 0, 0.6464]], "relaxed_in": "r²SCAN", "starting_structure": "a calculated one from the Alexandria database"}, "ground_state": {"method": "r²SCAN", "program": "our DFT code", "energy_above_hull_meV_per_atom": 73, "magnetic_order": "none"}, "notes_on_the_results": {"notes": ["Within 1.5 eV of the Fermi level the density of states, per eV and atom and averaged over about 0.1 eV, is highest (1.19) at the lower end of that range. Within 1.5 eV of the Fermi level it is lowest (0.45) at +0.05 eV.", "The remaining notes are on the crystal's structure and ground state.", "Started from a learned potential's guess instead, DFT relaxes the crystal into another form, with space group C2/m and 22.77 Å³ per atom, which is 10 meV per atom lower, and which the energy above the hull doesn't count."]}, "run_times": {"this_property": ["Our DFT code, r²SCAN single point with density of states (7 atoms, 405 k-points, 2,560-point k-mesh for the density of states): 37 s on 16 vCPUs (AMD EPYC)."]}}